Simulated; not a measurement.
{"formula": "Ba2MgWO6", "space_group": "Fm-3m", "property": "the optical frequencies, with the atoms that move in each", "method": {"name": "lattice dynamics at Γ, starting from the crystal as relaxed in revTPSS", "program": "VASP 6.6.1", "run_in": "revTPSS", "as_run": ["VASP calculated the vibrations at Γ from displacements in revTPSS, for the relaxed crystal."], "in_general": "The harmonic frequencies at the zone centre of the primitive cell are calculated in the ground state's own method and magnetic order, for a metal or an insulator. They leave out the longitudinal shift, anharmonicity and the rest of the zone, so they can't show that a crystal is stable. Against 15 or more crystals' measurements, r²SCAN's and HSE06's highest frequency was typically 2 or 3% off, more if soft. Our DFT code gives the force constants, or VASP the forces on displaced atoms, from which our own scripts take them. The scripts impose the crystal's symmetry and the acoustic sum rule, and find the modes."}, "notes": ["VASP calculated the vibrations at Γ from displacements in revTPSS, for the relaxed crystal."], "values": {"lowest_optical_vibration_at_Γ_in_cm⁻¹": 119, "highest_vibration_at_Γ_without_the_longitudinal_shift_in_cm⁻¹": 802}, "structure": {"cell": {"a": 8.109}, "sites": [["Ba", "8c", 0.25, 0.25, 0.25], ["Mg", "4a", 0, 0, 0], ["W", "4b", 0.5, 0.5, 0.5], ["O", "24e", 0.2611, 0, 0]], "relaxed_in": "revTPSS", "starting_structure": "a measured one from the Crystallography Open Database"}, "notes_on_the_results": {"notes": ["Optical vibrations at Γ in cm⁻¹, each with the element that has the largest share of its kinetic energy: 119 (×3, 100% Ba), 135 (×3, 52% Ba), 141 (×3, 100% O), 262 (×3, 100% O), 290 (×3, 56% O), 326 (×3, 63% Mg), 426 (×3, 100% O), 559 (×2, 100% O), 594 (×3, 96% O), 802 (100% O). In a polar crystal these are the transverse frequencies.", "Each element's frequency in cm⁻¹, if one of its atoms moved in every primitive cell, all in step, with the other atoms held, as a root mean square over sites and directions: Ba 110, Mg 306, W 230 and O 428. The root mean square of all the frequencies at Γ, with the three acoustic ones as zero, is 356 cm⁻¹."]}, "run_times": {"this_calculation": ["VASP, revTPSS forces in one displaced cell for Γ phonons, 6 runs (10 atoms, 4×4×4 k-mesh): 41 to 74 s each on 16 vCPUs, summing to 5.4 min."]}}